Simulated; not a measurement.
{"material": "amorphous SiO₂/largely crystalline HfO₂ with an oxide layer of 50% La and 50% Tm", "family": "dipole layers between amorphous silica and largely crystalline hafnia", "design": {"dopant": "La", "codopant": "Tm", "share": 50}, "added_cations_1e14_per_cm2": {"La": 3.63, "Tm": 3.63}, "method": "Learned potentials made this structure. NEP89 quenched the two films, and PET-MAD relaxed them, and then, with every mass set to 25 u, melted the middle of the stack at 5000 K, held it at 3200 K for 4.5 ps, cooled it to 1400 K in 9 ps and then to 100 K, and relaxed it. r²SCAN in our DFT code at 500 eV (PAW, Γ point, dipole correction) then relaxed it for up to 12 steps, towards 0.12 eV/Å. Atoms tagged 0 stayed where the potentials put them, and those tagged 2 moved as one body. The undoped stacks' and crystalline oxides' values were calculated beforehand in our DFT code, with the same PAW files. A threshold shift is the vacuum step of a blank, which is the same stack with a layer of HfO₂, less this stack's. The learned potential is poor for open 4f shells, so it melted Lu in place of Tm, and only the DFT relaxation tells the two apart. There Tm is trivalent, with its 4f electrons held in the core, so their levels are left out of the gap.", "check_against_measurements": "This method missed its check: for six elements, differences between mean shifts were 0.32 V off, where 0.25 was allowed and predicting no change gives 0.44. That supports a large change's direction, and not its size. The other quantities are unchecked. No measured shift was compared for Tm.", "limits": "There is no silicon channel, gate metal or fixed charge, and the layer was put at the interface by hand. The potentials have no explicit long-range electrostatics. PET-MAD's energies favour large dipoles more than r²SCAN's do, so it probably exaggerates differences between layers. The slab's free faces can set its gap. The melt's height is fixed by an assumed volume for each oxide, which the added thickness mostly repeats.", "note": "This is one small glass. Its step scatters from glass to glass by 0.6 to 1.2 V, depending on the layer, so only the mean of many is a prediction. A state's shares are as our DFT code divides it among the atoms, and another division would give other shares.", "caution": "Some of these results are doubtful; see the notes after them.", "zero_of_the_shifts": "The blank only adds HfO₂ to HfO₂, which should shift nothing, yet its vacuum step lies 0.26 ± 0.05 V from that of the stack with no layer, for an unknown cause. So the zero of these shifts is unsure by about that much, and those from the blank were mostly more negative than the measured ones.", "threshold_shift_of_all_cells_V": {"mean": -0.441, "standard_error": 0.075, "cells": 128, "mean_from_the_stack_with_no_layer": -0.177}, "r2SCAN": {"vacuum_step_hafnia_less_silica_eV": -2.189, "slab_gap_eV": 3.67, "highest_filled_state_shares": {"O": 0.93, "Si": 0.01, "Hf": 0.02, "La": 0.03, "Tm": 0.01}, "lowest_empty_state_shares": {"O": 0.47, "Si": 0.0, "Hf": 0.53, "La": 0.0, "Tm": 0.0}, "threshold_shift_V": 0.265, "largest_force_left_eV_per_angstrom": 0.925, "dopants": {"La": {"effective_coordination_number": 5.29, "oxygen_bond_angstrom": 2.403, "share_of_its_oxygens_on_Si": 0.52, "share_of_its_oxygens_on_Hf": 0.62}, "Tm": {"effective_coordination_number": 5.21, "oxygen_bond_angstrom": 2.195, "share_of_its_oxygens_on_Si": 0.35, "share_of_its_oxygens_on_Hf": 0.7}}, "Si_O_Si_bridges": 41, "oxygens_on_one_Si": 14, "O_O_bonds": 0}, "structure_from_the_learned_potentials": {"cell_angstrom": [10.5, 10.5, 29.0], "elements": "O O O O O Si O Si O O O O Si O Si O Si O Si O O O O Si O Si Si Si O Si O O O Si O Si Si O Si Si O O Si O O Si O Si O O O O O O O Si Si O O O O Si O O O O O O Si O O Si O O O O Hf O Hf Hf Hf Hf O O O O O O O Hf O O O O O O Hf O Hf Hf O O O O O O Hf O O O O Hf O Hf O O O Hf O Hf O O O O Hf O O O O O Hf Hf Hf O O Hf Hf O O Hf O Hf Hf Hf La O O O O Tm La Tm Tm La La O O O O Tm O O O O", "tags": "11101000101010011001111111101001000111111101001000110011101000000100001011211122222121222121112122121111212211212121222222112212221211111211211211111111111111111111", "positions_angstrom": [[3.835, 2.017, 9.898], [2.582, 7.816, 9.968], [10.064, 2.246, 11.888], [7.817, 4.798, 7.968], [10.345, 4.734, 12.909], [1.522, 1.25, 6.218], [5.402, 3.393, 7.712], [4.64, 0.647, 6.349], [8.824, 6.269, 17.478], [2.52, 8.545, 5.398], [3.992, 4.551, 9.791], [1.077, 5.396, 6.698], [4.331, 0.568, 9.382], [9.558, 6.74, 7.93], [8.636, 4.002, 6.812], [9.198, 1.496, 9.517], [2.345, 7.47, 11.552], [3.071, 0.876, 6.104], [10.462, 2.067, 8.571], [5.29, 10.392, 10.436], [0.052, 10.171, 13.538], [7.59, 6.794, 9.692], [1.737, 0.864, 11.77], [6.171, 2.547, 12.715], [3.044, 3.902, 16.249], [1.559, 10.336, 13.036], [8.745, 1.522, 11.149], [1.106, 8.886, 6.115], [5.629, 1.092, 13.214], [4.436, 5.568, 5.717], [0.708, 10.421, 5.655], [0.918, 2.669, 9.742], [4.964, 9.688, 5.715], [10.241, 6.297, 6.51], [1.336, 2.779, 5.612], [1.998, 5.121, 16.55], [7.383, 6.806, 11.307], [6.687, 8.114, 11.914], [3.707, 3.304, 10.814], [1.091, 2.292, 11.304], [6.666, 5.493, 11.81], [9.594, 5.232, 10.175], [2.011, 4.146, 6.244], [4.698, 1.909, 15.807], [1.316, 8.785, 7.742], [4.153, 4.334, 8.196], [3.663, 6.814, 12.212], [5.995, 3.208, 6.187], [0.04, 7.7, 5.732], [4.352, 5.691, 7.337], [5.933, 10.005, 17.163], [2.193, 8.921, 12.394], [7.597, 3.036, 6.082], [9.241, 5.176, 5.843], [2.94, 10.243, 9.226], [0.312, 4.102, 14.368], [10.104, 5.776, 11.666], [9.753, 3.099, 7.553], [8.916, 6.862, 12.041], [5.626, 4.54, 5.322], [3.855, 8.33, 7.637], [4.02, 8.399, 6.007], [4.667, 7.1, 5.271], [5.421, 1.825, 5.583], [1.115, 1.322, 7.763], [9.514, 3.639, 15.268], [2.792, 3.655, 7.598], [5.012, 0.698, 7.933], [2.661, 8.774, 8.659], [3.067, 4.83, 5.203], [4.871, 3.354, 11.951], [8.626, 5.834, 8.898], [5.783, 6.838, 17.725], [4.208, 4.574, 18.617], [2.297, 2.05, 23.796], [7.348, 4.431, 18.469], [4.46, 10.429, 18.515], [5.803, 6.222, 20.187], [7.547, 8.447, 23.369], [2.295, 5.861, 22.274], [0.546, 8.448, 23.372], [0.547, 3.197, 23.371], [7.547, 6.974, 21.981], [1.048, 1.841, 17.095], [0.546, 9.699, 21.787], [3.961, 8.283, 15.682], [0.547, 1.726, 21.982], [5.798, 7.302, 23.795], [0.547, 4.449, 21.789], [6.052, 0.505, 15.235], [9.294, 9.741, 23.742], [2.927, 10.464, 17.026], [6.221, 3.551, 13.997], [7.427, 2.434, 11.657], [9.295, 2.05, 23.795], [9.766, 3.323, 19.2], [4.047, 8.447, 23.372], [7.545, 1.725, 21.981], [5.897, 7.774, 15.879], [5.796, 5.861, 22.273], [9.381, 5.843, 20.146], [5.593, 5.988, 15.048], [5.842, 2.897, 20.44], [5.956, 9.251, 14.33], [2.296, 7.301, 23.797], [9.091, 0.877, 20.118], [5.795, 0.612, 22.271], [9.296, 7.3, 23.797], [5.898, 0.113, 19.914], [3.496, 8.511, 18.924], [4.044, 4.447, 21.79], [2.657, 1.772, 15.838], [7.546, 9.698, 21.785], [1.769, 8.649, 20.113], [4.044, 9.697, 21.788], [7.387, 1.831, 18.191], [2.294, 9.742, 23.746], [2.296, 0.612, 22.272], [0.547, 6.975, 21.982], [9.296, 0.612, 22.27], [5.796, 2.051, 23.796], [5.796, 4.493, 23.747], [8.011, 8.392, 18.884], [0.79, 8.47, 18.549], [7.546, 3.197, 23.372], [4.046, 1.725, 21.982], [2.471, 0.374, 14.295], [4.046, 6.974, 21.985], [7.544, 4.448, 21.788], [2.293, 4.492, 23.748], [7.67, 2.889, 19.802], [9.296, 5.861, 22.272], [7.752, 10.405, 18.885], [1.882, 3.15, 19.898], [0.84, 4.805, 17.682], [3.981, 3.13, 19.931], [4.225, 6.507, 18.982], [9.296, 4.49, 23.745], [2.148, 0.144, 20.062], [2.345, 8.546, 16.739], [5.797, 9.743, 23.745], [0.664, 4.764, 19.71], [7.63, 6.452, 19.138], [4.046, 3.196, 23.373], [10.014, 1.019, 15.464], [8.466, 0.05, 11.669], [0.981, 6.619, 11.598], [0.657, 8.69, 15.835], [2.3, 3.385, 11.641], [0.588, 1.478, 19.133], [5.453, 4.048, 16.501], [9.454, 8.288, 17.063], [5.119, 5.356, 13.066], [4.788, 9.426, 12.318], [8.429, 9.086, 13.349], [2.751, 6.432, 17.176], [7.9, 0.766, 14.855], [9.261, 10.423, 17.496], [7.899, 8.164, 15.602], [9.226, 4.283, 17.248], [1.256, 2.762, 14.429], [4.05, 1.83, 18.491], [2.229, 6.263, 20.105], [1.116, 5.322, 15.177]]}, "structure_after_r2SCAN": {"cell_angstrom": [10.5, 10.5, 29.0], "elements": "O O O O O Si O Si O O O O Si O Si O Si O Si O O O O Si O Si Si Si O Si O O O Si O Si Si O Si Si O O Si O O Si O Si O O O O O O O Si Si O O O O Si O O O O O O Si O O Si O O O O Hf O Hf Hf Hf Hf O O O O O O O Hf O O O O O O Hf O Hf Hf O O O O O O Hf O O O O Hf O Hf O O O Hf O Hf O O O O Hf O O O O O Hf Hf Hf O O Hf Hf O O Hf O Hf Hf Hf La O O O O Tm La Tm Tm La La O O O O Tm O O O O", "tags": "11101000101010011001111111101001000111111101001000110011101000000100001011211122222121222121112122121111212211212121222222112212221211111211211211111111111111111111", "positions_angstrom": [[3.936, 1.964, 9.947], [2.634, 7.774, 9.915], [10.059, 2.206, 11.874], [7.817, 4.798, 7.968], [10.68, 4.726, 12.599], [1.522, 1.25, 6.218], [5.402, 3.393, 7.712], [4.64, 0.647, 6.349], [9.291, 6.485, 17.168], [2.52, 8.545, 5.398], [3.985, 4.54, 9.782], [1.077, 5.396, 6.698], [4.338, 0.507, 9.383], [9.558, 6.74, 7.93], [8.636, 4.002, 6.812], [9.229, 1.44, 9.483], [2.365, 7.523, 11.492], [3.071, 0.876, 6.104], [10.462, 2.067, 8.571], [5.226, 10.2, 10.416], [0.191, 10.217, 13.44], [7.652, 6.873, 9.674], [1.734, 0.879, 11.61], [6.219, 2.628, 12.564], [3.43, 4.063, 15.898], [1.692, 10.385, 12.897], [8.75, 1.504, 11.083], [1.106, 8.886, 6.115], [5.678, 1.179, 13.084], [4.436, 5.568, 5.717], [0.708, 10.421, 5.655], [0.873, 2.755, 9.717], [4.964, 9.688, 5.715], [10.241, 6.297, 6.51], [1.336, 2.779, 5.612], [2.469, 5.348, 16.134], [7.365, 6.531, 11.231], [6.482, 7.544, 12.132], [3.723, 3.283, 10.789], [1.082, 2.326, 11.252], [6.728, 5.103, 11.385], [9.666, 5.217, 10.064], [2.011, 4.146, 6.244], [4.971, 2.042, 15.564], [1.316, 8.785, 7.742], [4.153, 4.334, 8.196], [3.594, 6.761, 12.176], [5.995, 3.208, 6.187], [0.04, 7.7, 5.732], [4.352, 5.691, 7.337], [6.345, 10.213, 16.961], [2.337, 8.987, 12.293], [7.597, 3.036, 6.082], [9.241, 5.176, 5.843], [2.911, 10.256, 9.198], [0.728, 4.285, 14.071], [10.193, 5.797, 11.5], [9.753, 3.099, 7.553], [8.863, 6.635, 12.004], [5.626, 4.54, 5.322], [3.855, 8.33, 7.637], [4.02, 8.399, 6.007], [4.667, 7.1, 5.271], [5.421, 1.825, 5.583], [1.115, 1.322, 7.763], [9.909, 3.949, 14.965], [2.792, 3.655, 7.598], [5.012, 0.698, 7.933], [2.661, 8.774, 8.659], [3.067, 4.83, 5.203], [4.852, 3.399, 11.937], [8.626, 5.834, 8.898], [6.281, 7.188, 17.388], [4.701, 4.825, 18.211], [2.802, 2.308, 23.373], [7.817, 4.689, 18.184], [4.803, 10.66, 18.307], [6.278, 6.471, 19.8], [8.052, 8.706, 22.946], [2.8, 6.119, 21.851], [1.051, 8.707, 22.949], [1.052, 3.455, 22.948], [8.052, 7.232, 21.558], [1.341, 2.025, 16.771], [1.051, 9.957, 21.364], [4.507, 8.601, 15.045], [1.052, 1.984, 21.559], [6.302, 7.56, 23.372], [1.052, 4.707, 21.366], [6.339, 0.685, 15.036], [9.799, 10.0, 23.32], [3.362, 10.65, 16.724], [6.375, 3.697, 13.784], [7.437, 2.423, 11.489], [9.8, 2.308, 23.372], [10.254, 3.577, 18.889], [4.552, 8.705, 22.95], [8.05, 1.983, 21.558], [6.421, 7.9, 15.494], [6.301, 6.119, 21.85], [9.914, 6.126, 19.761], [5.985, 6.123, 14.799], [6.316, 3.144, 20.079], [6.678, 9.455, 14.045], [2.801, 7.559, 23.375], [9.551, 1.086, 19.664], [6.3, 0.87, 21.848], [9.801, 7.558, 23.374], [6.368, 0.418, 19.572], [3.922, 8.694, 18.526], [4.549, 4.705, 21.367], [2.95, 1.934, 15.543], [8.051, 9.956, 21.363], [2.197, 8.834, 19.71], [4.549, 9.955, 21.365], [7.871, 2.137, 17.762], [2.799, 10.0, 23.323], [2.8, 0.87, 21.849], [1.052, 7.233, 21.56], [9.801, 0.871, 21.847], [6.301, 2.31, 23.373], [6.3, 4.751, 23.325], [8.516, 8.64, 18.534], [1.166, 8.783, 18.206], [8.051, 3.455, 22.949], [4.551, 1.983, 21.56], [2.67, 0.442, 14.08], [4.551, 7.232, 21.562], [8.049, 4.706, 21.366], [2.798, 4.75, 23.326], [8.143, 3.092, 19.435], [9.802, 6.12, 21.85], [8.13, 10.618, 18.379], [2.374, 3.409, 19.515], [1.307, 5.105, 17.278], [4.468, 3.413, 19.538], [4.74, 6.753, 18.571], [9.801, 4.749, 23.322], [2.711, 0.359, 19.657], [2.939, 8.729, 16.232], [6.302, 10.001, 23.322], [1.17, 5.018, 19.3], [8.129, 6.714, 18.815], [4.551, 3.455, 22.95], [10.152, 1.391, 15.064], [8.455, 0.024, 11.592], [0.854, 6.929, 11.51], [1.235, 8.545, 15.439], [2.309, 3.385, 11.573], [1.069, 1.727, 18.831], [5.92, 4.081, 16.139], [10.0, 8.448, 16.683], [5.294, 5.52, 12.83], [4.93, 9.384, 12.43], [8.786, 8.873, 13.029], [3.3, 6.654, 16.692], [7.968, 1.614, 14.806], [9.514, 10.545, 16.901], [8.416, 8.142, 15.232], [9.648, 4.494, 16.962], [1.578, 2.898, 14.145], [4.475, 2.069, 18.157], [2.701, 6.521, 19.693], [1.608, 5.513, 14.74]]}, "notes_on_the_results": {"known_limit": "Where our DFT code holds a lanthanide's 4f shell in the core, it uses pslibrary's PAW files with an added f projector. That projector was set by agreement with VASP, so a repeat in VASP isn't wholly independent. "}, "run_times": ["melt and quench of 2 cells with the learned potential PET-MAD, 64 runs (164 atoms): 2,121 to 5,505 s each on 4 vCPUs (AMD EPYC, Intel Xeon).", "r²SCAN relaxation in our DFT code, 128 runs (164 atoms): 119 to 1,366 s each on 16 vCPUs (AMD EPYC, Intel Xeon).", "HSE06 single point in our DFT code, 4 runs (164 atoms): 464 to 1,400 s each on 16 vCPUs (AMD EPYC, Intel Xeon)."]}